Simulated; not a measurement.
{"formula": "Rb3AcPu2S6", "space_group": "C2/m", "property": "electric field gradients and quadrupole couplings", "method": {"name": "r²SCAN+rVV10", "program": "dft", "known_error": "In our tests on 74 crystals, none a known magnet or with a U, 83 quadrupole couplings lay typically 10% from the measured ones, but small ones can be far off, and in four salts with nearly degenerate d orbitals Fe's Mössbauer splittings were mostly 1.6 to 3 times too large."}, "notes": ["The gradients are for atoms at rest. Vzz is the tensor's principal value of largest size. A coupling is the size of eQVzz/h, for the isotope's tabulated quadrupole moment Q (Stone, IAEA, INDC(NDS)-0833, 2021). A site's number counts its element's sites in the structure's order.", "Spin–orbit coupling is left out, which can move the gradients at and beside Pu. In our tests it moved some heavy elements' by next to nothing, and Bi's in Bi₂Se₃ by over half.", "We haven't compared a gradient at Ac with measurement, so the known error doesn't cover it.", "The gradients are those of the magnetic state, whose order, uneven filling of the orbitals or slight distortion can give a site a gradient or an asymmetry that the structure's symmetry forbids. Where it makes a site's atoms differ, the largest is given. An NQR line leaves out the hyperfine field of that order, which would split it.", "The remaining notes are on the crystal's structure and ground state.", "A partly filled 5f shell has several states in r²SCAN, and a calculation can end in one that is up to 0.1 eV per atom above the lowest, with another gap and another ranking of the magnetic orders.", "r²SCAN puts the filled 5f levels of plutonium too high and the empty ones too low, so the real gap may be much wider than r²SCAN's.", "r²SCAN+rVV10 can choose the wrong magnetic order, or give one to a crystal that really has none."], "caution": "Some of these results are doubtful; see the notes after them.", "structure": {"cell": {"a": 7.398, "b": 12.727, "c": 7.981, "beta": 108.01}, "sites": [["Rb", "2a", 0, 0, 0], ["Rb", "4g", 0, 0.3355, 0], ["Ac", "2d", 0, 0.5, 0.5], ["Pu", "4h", 0, 0.1668, 0.5], ["S", "4i", 0.2187, 0, 0.6985], ["S", "8j", 0.2403, 0.3257, 0.6994]], "relaxed_in": "r²SCAN+rVV10", "starting_structure": "a calculated one from the Alexandria database"}, "values": {"sites": {"Rb1": {"Vzz_1e21_V_per_m2": -5.3, "asymmetry": 0.07, "Vzz_axis": "at 32° to its shortest bond (to S)", "isotope": "87Rb", "quadrupole_coupling_size_MHz": 17.1, "highest_NQR_line_MHz": 8.56}, "Rb2": {"Vzz_1e21_V_per_m2": -5.07, "asymmetry": 0.02, "Vzz_axis": "at 43° to its shortest bond (to S)", "isotope": "87Rb", "quadrupole_coupling_size_MHz": 16.4, "highest_NQR_line_MHz": 8.18}, "Ac": {"Vzz_1e21_V_per_m2": 20.5, "asymmetry": 0.01}, "Pu": {"Vzz_1e21_V_per_m2": null}, "S1": {"Vzz_1e21_V_per_m2": -1.26, "asymmetry": 0.19, "isotope": "33S", "quadrupole_coupling_size_MHz": 2.11, "highest_NQR_line_MHz": 1.06}, "S2": {"Vzz_1e21_V_per_m2": -1.0, "asymmetry": 0.85, "isotope": "33S", "quadrupole_coupling_size_MHz": 1.68, "highest_NQR_line_MHz": 0.937}}}, "ground_state": {"method": "r²SCAN+rVV10", "program": "dft", "energy_above_hull_meV_per_atom": 8, "magnetic_order": "ferromagnetic", "kind_of_order_is_decided_in_this_method": false}, "notes_on_the_results": {"notes": ["In 10²¹ V/m², Vzz comes out as +14.0 (asymmetry 0.39) at Pu. That isn't given as a value, since the f shell may be partly filled, and this calculation can't be relied on for which of its orbitals are filled.", "Where the asymmetry is near 1, Vzz's sign and axis say little.", "The remaining notes are on the crystal's structure and ground state.", "The ground state's moments on plutonium are the spins alone, without the orbital moments that spin–orbit coupling brings. The real moments on plutonium, and their order, may be quite different, or they may vanish.", "The magnetic order is undecided, since the lowest states are too close to rank with confidence.", "The gap depends on the order: in r²SCAN+rVV10 and on the same k-points, another state, with opposed spins and no net moment, has a gap that is 0.19 eV wider."]}, "run_times": {"this_property": ["r²SCAN+rVV10 single point with electric field gradients (12 atoms, 144 k-points, spin-polarised): 1.9 min on 16 vCPUs (Intel Xeon)."]}}